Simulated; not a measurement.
{"what": "the Si 2p and O 1s XPS lines at a defect", "defect": "a vacancy of O", "place": "0.3 Å into the Si₀.₅Ge₀.₅ from interface 1, strained Si₀.₅Ge₀.₅(001) under SiO₂", "stack": "SiO₂ on strained Si₀.₅Ge₀.₅(001)", "series": ["XPS lines: the vacancy at site 208 in a stack of SiO₂ on Si(001) (model 3), and in stacks of the same bonding, by the channel's share of Ge", "XPS lines: the O vacancy in a stack of SiO₂ on strained Si₀.₅Ge₀.₅(001), by its depth at interface 1, strained Si₀.₅Ge₀.₅(001) under SiO₂"], "model": "The clean cell has 208 atoms and is 10.9 × 10.9 Å in the plane. It repeats 18 Å of Si₀.₅Ge₀.₅ and 12 Å of amorphous SiO₂, with no vacuum. In the plane the Si₀.₅Ge₀.₅ has r²SCAN's lattice constant of Si (a = 5.444 Å). The alloy is ordered, but its atoms that bond to the film's anions are all Si, and so are those that bear H. Its band edges are those of a 16-atom cell, which in r²SCAN lay within 0.06 eV (about 10% of the gap) of the mean of six random 64-atom ones. The film is one small, fully bonded network of about 2.2 g/cm³, which stands in for the glass. The channel's atoms with one, two and three bonds to O number 2, 5 and 2 at interface 1, and 2, 5 and 0 at interface 2. The cell has the bonds of a model of SiO₂ on Si(001). That is one of 48 networks that were annealed by switching bonds under a model of springs, with six H atoms on chosen sorts of site. The learned potential PET-MAD relaxed the lowest, and r²SCAN chose among eight for a low energy, a clean gap, a small field in the channel and a usual density. The cell was aged until 47 anneals and pushes with PET-MAD proposed nothing that r²SCAN put 0.01 eV lower. r²SCAN then relaxed its atoms and its period. A real interface has many local structures, and this is only one. The disorder of so small a cell leaves a built-in field of about 0.5 V/nm in the film, in HSE06, which shifts its levels with depth.", "method": "XPS binding energies by ΔSCF in VASP 6.6.1, with plane waves to 420 eV and PAW potentials, in the screened hybrid HSE06, the meta-GGA r²SCAN and the GGA PBEsol, each self-consistent. A binding energy is the total energy with one core electron taken from one atom, less the ground state's, with the atoms held. The valence electrons relax about the hole. The hole is spherical and has no spin, and the other core electrons are frozen, so there are no multiplets, spin–orbit splittings, satellites or widths. The structures were relaxed beforehand in our DFT code's HSE06. The runs have the one k-point (¼, ¼, ¼). The electron leaves the cell, and the hole's periodic images are removed by this study's own solution of Komsa and Pasquarello's model, with the layers' calculated optical permittivities. That leaves a lone hole at its nearest interface, with the thick layer on each side going on for ever, and with any layer of under 8.5 Å between them as it is. No layer has free carriers. The defect has the lowest form that a search found near its site, from starts that were built by rule or proposed by learned potentials. It's named as it was built, and its bonds show what it became. Only a few of the added and near atoms have a hole. Most near ones were picked for a bond to an added atom or for the largest change of their potential in our DFT code, so they aren't typical. Each charge has the spin that a search for lower electronic states found in our DFT code, and keeps it with the hole. Of the charges that stayed at the defect, those given are up to three that HSE06 has lowest as the Fermi level crosses the gap of Si₀.₅Ge₀.₅, with the one at its top, and the neutral one of a bare O vacancy. None under −4 was tried, and those over +4 only for some impurities and added protons. The defect's own images are removed by that model too, with static permittivities, and its cell is lined up with the clean stack at the far atoms. The PAW files are Ge_d_GW, H, O and Si_GW. VASP's warning from BRMIX comes once, as a charged cell's run starts from neutral atoms' densities, and is harmless there. Where mixing didn't settle, a run went on by direct minimisation, and any error from FEXCP is that first try's.", "known_errors": "Against measurements, this study's HSE06 values (r²SCAN's at metals) were off on average by 0.32 eV (28.4%) in 55 shifts of atoms at interfaces or defects (with the right sign in 50 of the 51 of 0.3 eV or more), 0.33 eV (12.1%) in 16 shifts between layers (with the right sign in 16 of the 16 of 0.3 eV or more) and 0.42 eV (42% of a typical shift of 1 eV) in 38 lines counted from another element's or from a metal's Fermi level. Our marks are 25% with nine right signs in ten for each of the first two groups, and 0.5 eV for the third. By those, the first misses. Without GeO₂'s values, whose miss led us to change Ge's PAW file, the first group was 0.29 eV (26.6%) off, and the first misses. 49 more measured values have no calculated one. A measured peak's assignment to a bonding is itself often inferred, and some were measured on another shell, as Ga's and Ge's 3d. Of the shifts in the first two groups, Si's 36 were 0.20 eV (10.8%) off; O's 12 were 0.50 eV (32.1%) off. As a test of the frozen core, HSE06's shifts between gas molecules were set against all-electron ΔSCF in PySCF: Si 2p was, on average over 5 shifts, 0.26 eV (12%) too large; O 1s was, on average over 15 shifts, 0.02 eV (1%) off. In r²SCAN, a cell of twice the area moved six shifts in three clean stacks by up to 0.04 eV (4% of a shift of 1 eV), and a 4 × 4 mesh of k-points by up to 0.01. A shift between two layers includes this model's interface dipole. Its error can only be judged from the band offsets, which have the functional's own error too. In our DFT code's HSE06 its barrier for electrons from Si₀.₅Ge₀.₅ into amorphous SiO₂, as a mean over its interfaces, is 0.70 eV (23%) under one laboratory's measurement. Over this study's defects the size checks average 0.02, 0.03 and 0.07 eV at charges 0, ±1 and ±2 (about 9, 3 and 6% of the initial-state changes), though far-reaching forms have none. At ±3 and ±4, where few have one, the correction for the defect's images averages 0.4 eV (25%). No higher charge has one, so those are the least sure. ", "conventions": "A shift is positive where the binding energy is higher, and counts from a layer's mean line in the clean stack: Si 2p from that of the Si₀.₅Ge₀.₅ and O 1s from that of the amorphous SiO₂. A mean line is that of the layer's regular inner atoms, with their mean initial state and the mean screening of up to three of them. A shift's initial-state part is that of the core's Kohn–Sham level in the ground state, and its final-state part is the rest, which comes from how the hole is screened. Each binding energy is calculated as a difference from the same line in a gas, and put on an absolute scale by the measured Si 2p at 107.3 eV in SiH₄ (as given in Ozaki, arXiv:1607.05544, 2016) and O 1s at 539.9 eV in H₂O (as given in Huang, J. Chem. Theory Comput., 20, 7990, 2024). A shift uses no measured value. The valence edge of Si₀.₅Ge₀.₅ is its bulk's, at the layer's middle in the clean stack, in each functional's own bands, and a crystal's includes spin–orbit coupling. Its distance from this cell's last filled level is our DFT code's, with r²SCAN's for PBEsol. A measurement from the Fermi level is higher by that level's height over the edge. An IAO charge is an atom's charge in our DFT code's intrinsic atomic orbitals, in HSE06, without the hole. Atoms keep their numbers in the clean stack. A depth counts from the plane that divides two layers, which an interface's own atoms can lie on either side of. Both interfaces are strained Si₀.₅Ge₀.₅(001) under SiO₂. Added atoms follow the last. A change is an atom's binding energy with the defect, less its own in the clean stack. Places in Å count from the defect's centre, with z across the layers. A size check is what a cell of twice the area, relaxed again, would add to a line's initial-state part, going by the potential at that atom in our DFT code's HSE06. The values don't include it.", "mean_lines_of_the_clean_stack": [{"line": "Si 2p", "layer": "Si₀.₅Ge₀.₅", "inner_atoms": 36, "of_which_a_hole_counts_in_the_mean": 1, "shift_eV": "the zero", "Si 2p binding energy from the valence edge of Si₀.₅Ge₀.₅, eV": {"HSE06": 99.67, "r²SCAN": 99.78, "PBEsol": 100.07}, "standard_deviation_of_their_initial_state_shifts_in_PBEsol_eV": 0.07, "slope_of_the_layer's_initial_state_shifts_along_z_in_PBEsol_eV_per_nm": -0.03, "part of the line that is screening by the other layers, in the continuum model, eV": 0.02}, {"line": "Si 2p", "layer": "amorphous SiO₂", "inner_atoms": 17, "of_which_a_hole_counts_in_the_mean": 3, "shift_eV": {"HSE06": 4.2, "r²SCAN": 4.3, "PBEsol": 3.9}, "Si 2p binding energy from the valence edge of Si₀.₅Ge₀.₅, eV": {"HSE06": 103.86, "r²SCAN": 104.08, "PBEsol": 103.98}, "standard_deviation_of_their_initial_state_shifts_in_PBEsol_eV": 0.23, "slope_of_the_layer's_initial_state_shifts_along_z_in_PBEsol_eV_per_nm": 0.69, "part of the line that is screening by the other layers, in the continuum model, eV": -0.24}, {"line": "O 1s", "layer": "amorphous SiO₂", "inner_atoms": 28, "of_which_a_hole_counts_in_the_mean": 3, "shift_eV": "the zero", "O 1s binding energy from the valence edge of Si₀.₅Ge₀.₅, eV": {"HSE06": 532.85, "r²SCAN": 533.13, "PBEsol": 533.27}, "standard_deviation_of_their_initial_state_shifts_in_PBEsol_eV": 0.15, "slope_of_the_layer's_initial_state_shifts_along_z_in_PBEsol_eV_per_nm": 0.69, "part of the line that is screening by the other layers, in the continuum model, eV": -0.24}], "the_same_atoms_in_the_clean_stack": [{"atom": "Si99", "place": "0.9 Å into the Si₀.₅Ge₀.₅ from interface 1", "bonds_angstrom": {"O190": 1.626, "O208": 1.639, "Si92": 2.344, "Ge91": 2.378}, "iao_charge": 1.11, "Si 2p shift, eV": {"HSE06": 1.77, "r²SCAN": 1.81, "PBEsol": 1.6}, "parts_of_PBEsol's_shift_eV": {"initial_state": 0.91, "final_state": 0.69}}, {"atom": "Si98", "place": "0.9 Å into the Si₀.₅Ge₀.₅ from interface 1", "bonds_angstrom": {"O203": 1.627, "O208": 1.649, "Ge95": 2.298, "Si90": 2.311}, "iao_charge": 1.08, "Si 2p shift, eV": {"HSE06": 1.45, "r²SCAN": 1.5, "PBEsol": 1.31}, "parts_of_PBEsol's_shift_eV": {"initial_state": 0.6, "final_state": 0.71}}, {"atom": "O200", "place": "1.8 Å into the amorphous SiO₂ from interface 1", "bonds_angstrom": {"Si117": 1.623, "Si105": 1.645}, "bond_angles_degrees": [133], "iao_charge": -0.91, "O 1s shift, eV": {"HSE06": -0.8, "r²SCAN": -0.81, "PBEsol": -0.82}, "parts_of_PBEsol's_shift_eV": {"initial_state": 0.0, "final_state": -0.82}}], "with_the_defect": [{"charge": "0", "net_spin_moment_mu_B": 0, "Fermi levels at which our DFT code's HSE06 has it lowest of the charges that stayed at the defect, in eV over the valence edge of Si₀.₅Ge₀.₅ where that layer comes nearest, in a gap of 0.74 eV": [0.0, 0.74], "place": "0.4 Å into the Si₀.₅Ge₀.₅ from interface 1", "new_bonds_angstrom": {"Si98–Si99": 2.61}, "atoms_with_a_hole": [{"atom": "Si99", "which": "1.4 Å from the defect's centre", "place": "0.8 Å into the Si₀.₅Ge₀.₅ from interface 1", "bonds_angstrom": {"O190": 1.657, "Si92": 2.361, "Ge91": 2.398, "Si98": 2.613}, "iao_charge": 0.58, "Si 2p shift, eV": {"HSE06": 1.16, "r²SCAN": 1.15, "PBEsol": 1.02}, "parts_of_PBEsol's_shift_eV": {"initial_state": 0.82, "final_state": 0.2}, "change_eV": {"HSE06": -0.61, "r²SCAN": -0.66, "PBEsol": -0.57}, "parts_of_PBEsol's_change_eV": {"initial_state": -0.09, "final_state": -0.48}, "size_check_eV": 0.0}, {"atom": "Si98", "which": "1.4 Å from the defect's centre", "place": "0.9 Å into the Si₀.₅Ge₀.₅ from interface 1", "bonds_angstrom": {"O203": 1.658, "Ge95": 2.321, "Si90": 2.322, "Si99": 2.613}, "iao_charge": 0.58, "Si 2p shift, eV": {"HSE06": 0.89, "r²SCAN": 0.88, "PBEsol": 0.77}, "parts_of_PBEsol's_shift_eV": {"initial_state": 0.55, "final_state": 0.22}, "change_eV": {"HSE06": -0.56, "r²SCAN": -0.62, "PBEsol": -0.54}, "parts_of_PBEsol's_change_eV": {"initial_state": -0.05, "final_state": -0.49}, "size_check_eV": 0.0}, {"atom": "O200", "which": "3.3 Å from the defect's centre", "place": "1.8 Å into the amorphous SiO₂ from interface 1", "bonds_angstrom": {"Si117": 1.626, "Si105": 1.649}, "bond_angles_degrees": [132], "iao_charge": -0.91, "O 1s shift, eV": {"HSE06": -0.76, "r²SCAN": -0.78, "PBEsol": -0.79}, "parts_of_PBEsol's_shift_eV": {"initial_state": 0.06, "final_state": -0.85}, "change_eV": {"HSE06": 0.04, "r²SCAN": 0.03, "PBEsol": 0.03}, "parts_of_PBEsol's_change_eV": {"initial_state": 0.06, "final_state": -0.03}, "size_check_eV": 0.01}], "near_atoms_angstrom": {"Si98": [0.97, -0.83, -0.51], "Si99": [-1.08, 0.78, -0.48], "O203": [1.8, -1.48, 0.77], "O190": [-1.87, 1.41, 0.84], "Si90": [-0.07, -2.55, -1.65], "O108": [-0.79, -2.95, -0.18], "Si92": [-0.27, 2.49, -1.9], "Ge95": [2.69, 0.12, -1.75], "O200": [1.68, 1.9, 2.13], "Ge91": [-2.8, -0.24, -1.81], "Ge84": [1.2, 1.24, -3.3], "Si105": [2.27, 2.93, 0.99], "Si81": [-1.49, -1.55, -3.27], "Si123": [3.13, -2.14, 1.43], "Si131": [-3.24, 1.97, 1.48], "Si100": [0.91, 3.96, -0.54], "Ge103": [3.88, 1.58, -0.13]}, "PBEsol's initial-state changes of the near atoms' lines, with no hole, eV": {"Si98 2p": -0.05, "Si99 2p": -0.09, "O203 1s": 0.06, "O190 1s": 0.05, "Si90 2p": 0.07, "O108 1s": 0.03, "Si92 2p": 0.07, "Ge95 2p": 0.05, "O200 1s": 0.06, "Ge91 2p": 0.03, "Ge84 2p": -0.03, "Si105 2p": -0.01, "Si81 2p": -0.05, "Si123 2p": 0.09, "Si131 2p": 0.1, "Si100 2p": -0.01, "Ge103 2p": -0.02}}], "agreement_of_the_functionals_on_the_changes": {"margin": 0.1, "all methods": {"on_each_atom's_sign": {"agree": 2, "disagree": 0, "too_close_to_tell": 1}, "on_each_pair's_order": {"agree": 2, "disagree": 0, "too_close_to_tell": 1}}, "r²SCAN against HSE06": {"on_each_atom's_sign": {"agree": 2, "disagree": 0, "too_close_to_tell": 1}, "on_each_pair's_order": {"agree": 2, "disagree": 0, "too_close_to_tell": 1}, "mean_difference": -0.04, "mean_absolute_difference_as_percent_of_the_mean_size": 9.9, "mean_absolute_difference_in_changes_between_atoms_as_percent_of_their_mean_size": 7.7}, "PBEsol against HSE06": {"on_each_atom's_sign": {"agree": 2, "disagree": 0, "too_close_to_tell": 1}, "on_each_pair's_order": {"agree": 2, "disagree": 0, "too_close_to_tell": 1}, "mean_difference": 0.0167, "mean_absolute_difference_as_percent_of_the_mean_size": 5.8, "mean_absolute_difference_in_changes_between_atoms_as_percent_of_their_mean_size": 7.7}}, "median minutes for one hole on 32 CPUs, with each functional starting from the last one's orbitals": {"PBEsol": 4.1, "r²SCAN": 5.0, "HSE06": 25.8}, "run_times": ["single points of the ground state in VASP, in PBEsol, then r²SCAN, then HSE06, 2 runs (207 to 208 atoms): 1,834 to 3,067 s each on 32 vCPUs (AMD EPYC).", "single points with a core hole in VASP, in PBEsol, then r²SCAN, then HSE06, 13 runs (207 to 208 atoms): 1,587 to 3,265 s each on 32 vCPUs (AMD EPYC, Intel Xeon)."]}